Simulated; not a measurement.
{"formula": "HfZrTiNi4As4", "space_group": "Pm", "property": "plasma frequency and Fermi velocity", "method": {"name": "r²SCAN", "program": "The DFT code and BoltzTraP2 26.3.1", "known_error": "In our tests on 28 metals, its plasma frequencies missed the measured ones by 13% in the median and were mostly too high, most of all in the magnets Fe and FeSn, at 1.7 and 2.6 times the measured."}, "notes": ["BoltzTraP2 interpolated the bands from 819 irreducible k-points. The sums over the Fermi surface are at 300 K, without spin–orbit coupling. The plasma frequency is Drude's, unscreened. All electrons are taken to have one mean free path λ, which isn't calculated. Correlations that make electrons heavier are left out."], "caution": "Some of these results are doubtful; see the notes after them.", "structure": {"cell": {"a": 6.352, "b": 3.773, "c": 7.128, "beta": 90.2}, "sites": [["Hf", "1a", 0, 0, 0], ["Zr", "1b", 0.4627, 0.5, 0.51], ["Ti", "1b", 0.9515, 0.5, 0.3734], ["Ni", "1a", 0.1194, 0, 0.6298], ["Ni", "1a", 0.6282, 0, 0.2459], ["Ni", "1b", 0.3333, 0.5, 0.1338], ["Ni", "1b", 0.864, 0.5, 0.7468], ["As", "1a", 0.2378, 0, 0.3137], ["As", "1a", 0.7508, 0, 0.5757], ["As", "1b", 0.2429, 0.5, 0.8166], ["As", "1b", 0.7061, 0.5, 0.0626]], "relaxed_in": "r²SCAN", "starting_structure": "a calculated one from the Open Quantum Materials Database"}, "values": {"plasma_frequency_eV": 1.12, "rms_fermi_velocity_1e5_m_per_s": 1.89, "resistivity_times_mean_free_path_1e-16_ohm_m2": 84.3, "lowest_plasma_frequency_eV": 0.89, "highest_plasma_frequency_eV": 1.24, "resistivity_times_mean_free_path_along_best_axis_1e-16_ohm_m2": 72.1, "resistivity_times_mean_free_path_along_worst_axis_1e-16_ohm_m2": 124}, "ground_state": {"method": "r²SCAN", "program": "dft", "energy_above_hull_meV_per_atom": 23, "magnetic_order": "none"}, "notes_on_the_results": {"notes": ["The plasma frequency is 1.24 eV along b, 1.19 at 12° from [10−1] and 0.89 at 18° from [101], with a root mean square of 1.12. On their own k-mesh, these sums have 0.21 states per eV and atom at the Fermi level.", "The resistivity times λ is 72.1 × 10⁻¹⁶ Ω m² along b, 73.2 at 7° from [10−1] and 124 at 14° from [101], with a harmonic mean of 84.3.", "In this method it has few carriers, whose number rests on a slight overlap of the bands, so these figures are only rough."]}, "run_times": {"this_property": ["r²SCAN single point with band energies, 5 runs (11 atoms, 252 k-points): from 18 s (bands at 130 k-points) to 44 s (bands at 320 k-points) on 16 vCPUs (AMD EPYC), summing to 2.8 min.", "BoltzTraP2, band interpolation and Boltzmann transport, 3 runs (11 atoms, 4 bands): from 5 s (130 irreducible k-points) to 5 s (819 irreducible k-points) on 4 vCPUs (Intel Xeon), summing to 15 s.", "Together these used 46 vCPU-minutes."]}}